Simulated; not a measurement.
{"formula": "Ba6Sr8Ir", "space_group": "R-3", "property": "electric field gradients and quadrupole couplings", "method": {"name": "r²SCAN", "program": "dft", "known_error": "These runs use the DFT code's usual PAW data, as the ground state did."}, "notes": ["The gradients are for atoms at rest. Vzz is the tensor's principal value of largest size. A coupling is the size of eQVzz/h, for the isotope's tabulated quadrupole moment Q (Stone, IAEA, INDC(NDS)-0833, 2021). A site's number counts its element's sites in the structure's order.", "Spin–orbit coupling is left out, which can move the gradients at and beside Ir. In our tests it moved some heavy elements' by next to nothing, and Bi's in Bi₂Se₃ by over half.", "The gradients are those of the magnetic state, whose order, uneven filling of the orbitals or slight distortion can give a site a gradient or an asymmetry that the structure's symmetry forbids. Where it makes a site's atoms differ, the largest is given. An NQR line leaves out the hyperfine field of that order, which would split it.", "The remaining notes are on the crystal's structure and ground state.", "r²SCAN can give a metal moments that are too large, or that the real one lacks, and can choose the wrong order."], "caution": "Some of these results are doubtful; see the notes after them.", "values": {"sites": {"Ba": {"Vzz_1e21_V_per_m2": 2.28, "asymmetry": 0.86, "isotope": "137Ba", "quadrupole_coupling_size_MHz": 13.0, "highest_NQR_line_MHz": 7.25}, "Sr1": {"Vzz_1e21_V_per_m2": -0.1, "asymmetry": 0.0, "isotope": "87Sr", "quadrupole_coupling_size_MHz": 0.721, "highest_NQR_line_MHz": 0.12}, "Sr2": {"Vzz_1e21_V_per_m2": -4.53, "asymmetry": 0.02, "isotope": "87Sr", "quadrupole_coupling_size_MHz": 33.4, "highest_NQR_line_MHz": 5.57}, "Ir": {"Vzz_1e21_V_per_m2": 0.93, "asymmetry": 0.0, "Vzz_axis": "along c", "isotope": "191Ir", "quadrupole_coupling_size_MHz": 18.4, "highest_NQR_line_MHz": 9.22}}}, "structure": {"cell": {"a": 11.7, "c": 21.673}, "sites": [["Ba", "18f", 0.0524, 0.2424, 0.4164], ["Sr", "6c", 0, 0, 0.2469], ["Sr", "18f", 0.0495, 0.2252, 0.9211], ["Ir", "3a", 0, 0, 0]], "relaxed_in": "r²SCAN", "starting_structure": "a calculated one from the Alexandria database"}, "ground_state": {"method": "r²SCAN", "program": "dft", "energy_above_hull_meV_per_atom": null, "magnetic_order": "ferromagnetic", "kind_of_order_is_decided_in_this_method": false}, "notes_on_the_results": {"notes": ["At Ir, a coarser mesh of k-points changes the gradient by 10%.", "The gradient at Ir is less sure than the known error says.", "At Ba, Sr1 and Sr2, a coarser mesh of k-points may change the gradient by up to a quarter, or by 0.04 × 10²¹ V/m² where it is small.", "Where the asymmetry is near 1, Vzz's sign and axis say little.", "The remaining notes are on the crystal's structure and ground state.", "The magnetic order is undecided, since no order with opposed spins was tried.", "We don't give the energy above the hull, which is in doubt."]}, "run_times": {"this_property": ["r²SCAN single point with electric field gradients (15 atoms, 324 k-points, spin-polarised): 11 min on 16 vCPUs (Intel Xeon).", "r²SCAN single point with electric field gradients on a coarser k-mesh as a check (15 atoms, 5×5×5 k-mesh, spin-polarised): 3.0 min on 16 vCPUs (Intel Xeon).", "Together these used 3.6 vCPU-hours."]}}